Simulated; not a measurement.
{"formula": "K2CrNpTe4", "space_group": "P2/m", "property": "band gap", "method": {"name": "HSE06, without phonons or spin–orbit coupling", "program": "dft", "known_error": "We have no test on such magnets, and in our tests on four magnetic dioxides of actinides HSE06 missed the measured gap by 0.3 eV on average."}, "notes": ["The least direct gap is taken within one spin.", "HSE06 can open a false gap in a magnetic chalcogenide, pnictide or intermetallic compound of V, Cr, Fe, Co or Ni that is really a metal, or make a real gap far too wide: in one of our tests three times the measured one.", "HSE06 with spin–orbit coupling isn't set up here for magnets.", "Spin–orbit coupling, which is left out, splits a partly filled f shell, and may change this gap markedly.", "Coordinates of k are in the reciprocal axes of the conventional cell.", "The remaining notes are on the crystal's structure and ground state.", "A partly filled 5f shell has several states in r²SCAN, and a calculation can end in one that is up to 0.1 eV per atom above the lowest, with another gap and another ranking of the magnetic orders. In our tests, r²SCAN's volumes for metals with moments on uranium, plutonium or americium ran from 6% too small to 15% too large.", "The ground state's moments on neptunium are the spins alone, without the orbital moments that spin–orbit coupling brings. The real moments on neptunium, and their order, may be quite different, and in many such metals they vanish.", "DFT can miss strong correlation in the 5f bands of neptunium, so the real states at the Fermi level may be quite different.", "r²SCAN+rVV10 can give a metal moments that are too large, or that the real one lacks, and can choose the wrong order."], "caution": "The crystal's structure or ground state is in some doubt; see the notes after the results.", "values": {"band_gap_eV": 0.54, "gap_type": "indirect", "valence_top_at": "Γ", "conduction_bottom_at": "zone-boundary point k = (0.5, 0, −0.5)", "least_direct_gap_eV": 0.61, "least_direct_gap_at": "zone-boundary point k = (0.5, 0, −0.5)", "band_gap_with_spin_orbit_eV": null}, "structure": {"cell": {"a": 7.551, "b": 4.351, "c": 8.472, "beta": 107.5}, "sites": [["K", "1a", 0, 0, 0], ["K", "1e", 0.5, 0.5, 0], ["Cr", "1f", 0, 0.5, 0.5], ["Np", "1g", 0.5, 0, 0.5], ["Te", "2m", 0.2066, 0, 0.6938], ["Te", "2n", 0.2403, 0.5, 0.2926]], "relaxed_in": "r²SCAN+rVV10", "starting_structure": "a calculated one from the Alexandria database"}, "ground_state": {"method": "r²SCAN+rVV10", "program": "dft", "energy_above_hull_meV_per_atom": 13, "band_gap_eV": 0.0, "band_gap_with_spin_orbit_eV": 0.0, "magnetic_order": "ferromagnetic", "kind_of_order_is_decided_in_this_method": false}, "notes_on_the_results": {"notes": ["Both edges belong to the majority spin.", "The structure was relaxed as a metal's, since r²SCAN+rVV10 leaves it no gap.", "The remaining notes are on the crystal's structure and ground state.", "The magnetic order is undecided, since the lowest states are too close to rank with confidence.", "Spin–orbit coupling takes the ground state's density of states at the Fermi level from 0.20 to 0.26 per eV per atom."]}, "run_times": {"this_property": ["HSE06 single point with band energies, 3 runs (8 atoms, 54 k-points, spin-polarised): from 11 min to 23 min (both of those: bands at 10 k-points) on 16 vCPUs (Intel Xeon), summing to 45 min.", "PBEsol+U single point, with its SCF unconverged (8 atoms, 12 k-points, spin-polarised): 49 s on 4 vCPUs (Intel Xeon).", "PBEsol+U single point, 6 runs (8 atoms, 12 k-points, spin-polarised): 13 s to 2.5 min each on 4 vCPUs (Intel Xeon), summing to 4.0 min.", "PBEsol+U search for the lowest filling of the orbitals (8 atoms, 12 k-points, spin-polarised, light settings): 2.7 min on 4 vCPUs (Intel Xeon).", "Together these used 13 vCPU-hours."]}}